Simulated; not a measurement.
{"formula": "Cr3MnRh4", "space_group": "I4/mmm", "property": "relaxed structure and formation energy", "method": {"name": "r²SCAN", "program": "dft", "known_error": "On magnetic metals in our tests, it missed measured formation enthalpies by 0.08 eV per atom and volumes by 2% on average. Its competing phases and elements may have used any of our builds. Put on one zero, their energies agreed within 0.13 meV per atom in nine of ten, but about one magnetic run in fifty ended in another state."}, "notes": ["A learned potential took the relaxation's first steps, and DFT finished it. No distortion of lower symmetry was looked for, except any that an order of spins or orbitals brings, so the crystal may be unstable against one.", "In our tests the cohesive energies of 22 transition metals missed by 0.4 eV per atom on average, and a compound carries its elements' errors in proportion.", "The states at the Fermi level are averaged over about 0.1 eV.", "A label such as Cr1 counts that element's sites, in the structure's order.", "The formation energy is relative to antiferromagnetic bcc Cr, antiferromagnetic δ-Mn (lower in r²SCAN than its usual form) and fcc Rh.", "Our list of phases has no other structure of this formula, so none was compared.", "r²SCAN puts the magnetic metals Cr, Fe and Co too low in energy beside many of their compounds, so one that has been made can seem unstable, most of all where that element is among its competing phases. In our tests, the formation energies of CoSb, Co₂P, Zr₂Co, HfCo₂, FeGe, FeSi and Cr₃Si lay about 0.1 to 0.2 eV per atom above measured ones, but those of Pt's alloys with Cr or Fe (CrPt₃, FePt, FePt₃ and Fe₃Pt) lay about as far below.", "r²SCAN can give a metal moments that are too large, or that the real one lacks, and can choose the wrong order.", "r²SCAN's large moments on Cr made several metals' volumes over 5% too large in our tests."], "values": {"formation_energy_eV_per_atom": -0.228, "energy_above_hull_meV_per_atom": 0, "cohesive_energy_eV_per_atom": 4.66, "band_gap_eV": 0.0, "states_at_fermi_level_per_eV_per_atom": 0.99, "unenhanced_sommerfeld_coefficient_mJ_per_K2_per_mol_of_atoms": 2.32, "density_g_per_cm3": 9.48, "volume_Å3_per_atom": 13.63, "magnetic_order": "antiferromagnetic", "kind_of_order_is_decided_in_this_method": true, "net_moment_μB_per_formula_unit": 0.0, "dimensions_of_bonding": 3, "is_polar": false, "nearest_neighbours_Å": {"Cr–Rh": 2.63, "Mn–Rh": 2.66}, "neighbours": {"Cr1": "8 Rh at 2.66 Å and 4 Mn at 2.73 Å [cuboctahedron]", "Cr2": "8 Rh (4 at 2.63 and 4 at 2.67 Å) and 4 Cr at 2.73 Å [cuboctahedron]", "Mn": "8 Rh at 2.66 Å and 4 Cr at 2.73 Å [cuboctahedron]", "Rh": "6 Cr (2 at 2.63, 2 at 2.66 and 2 at 2.67 Å), 2 Mn at 2.66 Å and 4 Rh at 2.73 Å [cuboctahedron]"}, "shortest_distances_of_other_pairs_Å": {"Mn–Mn": 3.87}, "lowest_mixture_of_other_formulas": [{"formula": "CrRh", "space_group": "Pmma", "share_of_atoms": 0.5, "formation_energy_eV_per_atom": -0.159, "structure_is_by_analogy": true}, {"formula": "CrMnRh2", "space_group": "P4/mmm", "share_of_atoms": 0.5, "formation_energy_eV_per_atom": -0.291, "structure_is_from": "Alexandria"}], "energy_above_that_mixture_meV_per_atom": -3}, "structure": {"cell": {"a": 3.867, "c": 14.579}, "sites": [["Cr", "2a", 0, 0, 0], ["Cr", "4e", 0, 0, 0.252], ["Mn", "2b", 0, 0, 0.5], ["Rh", "8g", 0, 0.5, 0.1257]], "relaxed_in": "r²SCAN", "before_relaxation": {"source": "a calculated one from the Alexandria database", "space_group": "I4/mmm", "cell": {"a": 3.804, "c": 14.676}, "sites": [["Cr", "2a", 0, 0, 0], ["Cr", "4e", 0, 0, 0.251], ["Mn", "2b", 0, 0, 0.5], ["Rh", "8g", 0, 0.5, 0.1299]]}}, "notes_on_the_results": {"notes": ["The hull is built from a list of measured and predicted phases of these elements, in the same method. Most of those were relaxed by a learned potential and then loosely by DFT, which in a few left the potential's cell as it was. Where a further search of such a phase's structure and magnetic order ended lower and lowers the hull, that result counts."]}, "run_times": {"relaxation_and_ground_state": ["The learned potential PET-OMat, first guess at the structure, which DFT may not use (8 atoms): 10 s on 4 vCPUs (AMD EPYC).", "r²SCAN single point, 22 runs (spin-polarised): from 10 s (8 atoms, 100 k-points) to 31 s (16 atoms, 196 k-points, light settings) on 4 vCPUs, summing to 6.2 min.", "r²SCAN single point, 7 runs (16 atoms, spin-polarised): from 11 s (200 k-points, light settings) to 98 s (400 k-points) on 16 vCPUs (AMD EPYC), summing to 3.2 min.", "r²SCAN relaxation, 11 runs (spin-polarised): from 11 s (8 atoms, 400 k-points, 2 steps) to 54 s (16 atoms, 162 k-points, 10 steps) on 16 vCPUs (AMD EPYC), summing to 4.8 min.", "r²SCAN single point with band energies (16 atoms, 400 k-points, bands at 123 k-points, spin-polarised): 31 s on 16 vCPUs (AMD EPYC).", "Together these used 2.7 vCPU-hours."]}}